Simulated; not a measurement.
{"material": "amorphous Sb₂₅Ge₁₉Se₅₆", "nominal_atomic_percent": {"Ge": 19.0, "Sb": 25.0, "Se": 56.0}, "how_its_cells_were_made": "A learned potential (a NEP) cooled 6 melts of about 100 atoms (starting temperature 1200 K) at 0.7 K/ps, under 0.3 GPa, and another, PET-MAD, annealed them. VASP, in r²SCAN+rVV10 without spin, then relaxed each glass's atoms and volume at 0 K. The melts were cooled under a load, which was chosen to bring six trial glasses near their measured densities. So fast a quench leaves more disorder than a real glass has, and the composition may really crystallise or unmix.", "cells": 6, "density": {"method": "The volume that VASP's r²SCAN+rVV10 gave after the learned potential's quench.", "known_error": "It was about 4% under the measured density in 32 chalcogenide glasses and films.", "g_per_cm3": 4.92}, "thermal_conductivity": {"method": "Calculated by the harmonic theory of Allen and Feldman, in r²SCAN+rVV10 without spin, by our plane-wave PAW DFT code. That relaxed each cell's atoms again at its volume, to 0.003 eV/Å, and found its force constants by perturbation theory, at 300 eV and Γ. They were interpolated to 4×4×4 wavevectors, with the long-ranged forces of the Born charges. A mode's diffusivity sums its couplings to the others by the heat flux, and we gave that sum's delta function a Gaussian's standard deviation of 0.35 to 0.38 meV, which is four spacings of the lower half of the modes. The modes have Bose–Einstein statistics, and the structure is frozen at every temperature. Anharmonicity, the long free paths of sound waves, any electrons' heat and a film's interfaces are left out.", "known_error": "It usually reads low, and it failed its check on changes. For about 35 chalcogenide glasses and films at room temperature, it gave a median of about 0.75 of the measured value, and 0.6 to 1.15 for eight in ten. Most bulk selenides read about 0.7, as did Ge₂Sb₂Te₅, the best-measured film, while one laboratory's films and two Te-rich glasses mostly read high. It followed the changes among bulk Ge–Ga–Se glasses, but among like tellurides it did worse than assuming none. Other temperatures are unchecked, and many such glasses soften or crystallise below 600 K.", "numerical_tests": "In tests on about ten chalcogenide cells, another k-point moved the value at 300 K by up to 4%, and the recommended 500 eV by about 1% at most. Leaving out the Born charges' forces lowered it by 2 to 6%. VASP's force constants, with our own sum, gave 7% more in one cell. Twice the atoms moved GeSe₂'s by −1 ± 3%.", "cautions": ["Some of these results are doubtful; see the notes after them."], "at_300_k_w_per_m_k": 0.16, "its_standard_error_over_the_cells": 0.004, "by_cell_at_300_k_w_per_m_k": {"1": 0.152, "2": 0.143, "3": 0.168, "4": 0.168, "5": 0.166, "6": 0.164}, "thermal_diffusivity_at_300_k_mm2_per_s": 0.12, "by_temperature_w_per_m_k": {"100 K": 0.145, "150 K": 0.154, "200 K": 0.157, "250 K": 0.159, "300 K": 0.16, "400 K": 0.161, "500 K": 0.162, "600 K": 0.162}, "notes_on_the_results": {"cautions": ["In cells 4, 5 and 6, some interpolated modes away from Γ are imaginary, and are left out.", "In cell 5, halving or doubling the Gaussian changes the value at 300 K by 24%.", "In cell 5, halving or doubling the Gaussian changes the value at 100 K by 26%."]}}, "minimum_thermal_conductivity": {"method": "Cahill and Pohl's formula, for comparison, with the speeds of sound from Voigt's averages of VASP's r²SCAN+rVV10 elastic constants. For those a learned potential proposed how the ions follow a strain.", "known_error": "It reads high. For about 35 chalcogenides, the value at 300 K was a median 1.3 times the measured one, and 1.1 to 2.1 for eight in ten. Such cells' Young's moduli average about 14% under the measured ones, so the speeds are probably a little low.", "longitudinal_and_transverse_speeds_km_per_s": [2.31, 1.28], "at_300_k_w_per_m_k": 0.28, "at_high_temperature_w_per_m_k": 0.28}, "thermodynamics": {"method": "Our harmonic sums over the same r²SCAN+rVV10 modes of our DFT code, at constant volume.", "known_error": "They weren't checked against measurements. They leave out anharmonicity, expansion, the glass transition and the configurational entropy.", "heat_capacity_j_per_g_k": {"100 K": 0.206, "150 K": 0.241, "200 K": 0.257, "250 K": 0.265, "300 K": 0.27, "400 K": 0.275, "500 K": 0.277, "600 K": 0.279}, "vibrational_entropy_at_300_k_j_per_k_and_mole_of_atoms": 42.9, "zero_point_energy_mev_per_atom": 24.2}, "vibrations": {"method": "Our sums over the same harmonic r²SCAN+rVV10 modes and Allen–Feldman diffusivities of our DFT code, with the cells pooled. A participation ratio is 1 where all atoms share a mode's energy equally.", "known_error": "They weren't checked against measurements. In four cells of various glasses, VASP's wavenumbers agreed within about 5 cm⁻¹ (root mean square). So small a cell describes the lowest band poorly, and overstates a localised mode's participation ratio.", "columns": ["per cent of the modes", "their mean diffusivity in mm²/s", "per cent of the conductivity at 300 K", "their mean participation ratio at Γ", "per cent of the infrared intensity at Γ, by the Born charges of every cell"], "by_wavenumber_per_cm": {"0 to 20": [2.5, 0.531, 11.3, 0.38, 1.1], "20 to 40": [8.7, 0.297, 22.4, 0.47, 2.0], "40 to 60": [11.2, 0.213, 20.5, 0.48, 3.9], "60 to 80": [12.0, 0.154, 15.8, 0.46, 5.0], "80 to 100": [11.2, 0.118, 11.4, 0.43, 7.3], "100 to 120": [8.0, 0.083, 5.7, 0.32, 8.1], "120 to 140": [4.6, 0.052, 2.0, 0.19, 6.2], "140 to 160": [5.1, 0.045, 1.9, 0.15, 9.3], "160 to 180": [5.9, 0.051, 2.5, 0.16, 13.1], "180 to 200": [8.0, 0.044, 2.8, 0.19, 11.4], "200 to 220": [7.6, 0.035, 2.1, 0.17, 7.7], "220 to 240": [4.3, 0.016, 0.5, 0.08, 4.8], "240 to 260": [3.4, 0.016, 0.4, 0.06, 7.0], "260 to 280": [3.6, 0.015, 0.4, 0.07, 6.3], "280 to 300": [3.2, 0.012, 0.3, 0.06, 5.1], "300 to 320": [0.8, 0.006, 0.0, 0.05, 1.5]}}, "dielectric_response": {"method": "Perturbation theory in r²SCAN+rVV10 by our DFT code, on one shifted k-point, with the ions' part from the harmonic modes at Γ. One soft mode can dominate that part in a cell, so these are medians over every cell.", "known_error": "These weren't checked against measurements, and defect levels in a quenched cell's gap can inflate them. In 99 chalcogenide cells the electronic constant was a median 6% above that of a method in VASP, and the static one 9%. In cells 1, 3, 4, 5 and 6, the program warned that the k-points may be too few for this response.", "electronic_dielectric_constant": 11.0, "static_dielectric_constant": 24.7, "mean_born_charges_e": {"Ge": 2.34, "Sb": 2.56, "Se": -1.9}}, "run_times": ["r²SCAN+rVV10 relaxation, perturbation theory with a field and Allen–Feldman sums in our DFT code, 6 runs (98 to 102 atoms): 1,039 to 1,242 s each on 16 vCPUs (AMD EPYC)."]}